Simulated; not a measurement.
{"formula": "KCuAlF6", "space_group": "Pnma", "property": "surface energy and band edges", "of": {"face": "(0 0 1)", "terminations": ["2 F (out of 3 F), with K at 0.48 Å beneath it as cut", "F (out of 3 F), with Cu at 0.74 Å, Cu at 0.97 Å, 3 F at 1.68 Å, K at 2.13 Å, 2 F at 2.56 Å, F at 3.16 Å, 2 Al at 3.29 Å, F at 3.42 Å, 2 F at 4.02 Å, K at 4.45 Å and 3 F at 4.91 Å beneath it as cut"]}, "method": {"name": "r²SCAN on a slab", "program": "dft"}, "notes": ["The cut shares one plane's atoms unevenly between the two sides, and a face that ends in a whole plane can have very different values.", "The cut breaks 10.7 K–F (2.80 to 2.81 Å) and 8.6 Cu–F (2.09 to 2.15 Å) bonds per nm², for the two new faces together.", "The slab's two sides differ, so its energy and stress are their means, and any pair of numbers is in the order of the terminations.", "The slab is bare and stoichiometric. A learned potential (PET-OMat) chose its cut.", "The remaining notes are on the crystal's structure and ground state.", "r²SCAN can choose the wrong magnetic order, or give one to a crystal that really has none."], "caution": "Some of these results are doubtful; see the notes after them.", "values": {"mean_surface_energy_J_per_m2": null, "ionisation_energy_eV": null, "electron_affinity_eV": null}, "structure": {"cell": {"a": 6.632, "b": 7.039, "c": 9.739}, "sites": [["K", "4c", 0.0141, 0.25, 0.3814], ["Cu", "4c", 0.1839, 0.25, 0.7382], ["Al", "4a", 0, 0, 0], ["F", "4c", 0.0679, 0.25, 0.0135], ["F", "4c", 0.4252, 0.25, 0.8379], ["F", "8d", 0.1139, 0.5092, 0.8322], ["F", "8d", 0.2387, 0.5574, 0.0751]], "relaxed_in": "r²SCAN", "starting_structure": "a calculated one from the Materials Project", "slab": {"atoms": 108, "thickness_A": 29.2, "surface_cell": {"a": 6.63, "b": 7.04, "gamma": 90.0}}}, "ground_state": {"method": "r²SCAN", "program": "dft", "energy_above_hull_meV_per_atom": 0, "magnetic_order": "antiferromagnetic"}, "notes_on_the_results": {"notes": ["As cut, the slab has an electric field inside, from a polar cut or from charge that passes between its sides, and it wasn't relaxed. Another termination of this face needn't have one. Such a field tilts a slab's levels, and makes its energy depend on its thickness. So its figures are unreliable, and none is given as a value.", "The remaining notes are on the crystal's structure and ground state.", "Without a U, the gap in r²SCAN of a compound with moments on an open d shell can be several times too narrow."], "on_the_method": {"known_error": "None applies, since it gives no value."}}, "run_times": {"this_property": ["The learned potential PET-OMat, first guess at the structure, which DFT may not use (36 atoms): 13 s on 4 vCPUs (AMD EPYC).", "The learned potential PET-OMat, screening and relaxations of candidate slabs, 4 runs: from 2.9 min (at most 96 atoms, 1 face) to 9.5 min (at most 200 atoms, 8 faces) on 16 vCPUs (AMD EPYC), summing to 23 min.", "r²SCAN relaxation in a fixed cell, 6 runs (spin-polarised, cell with vacuum): from 65 s (72 atoms, 6 k-points, 6 steps) to 2.5 min (108 atoms, 8 k-points, 7 steps) on 16 vCPUs (AMD EPYC), summing to 12 min.", "r²SCAN single point, 17 runs (spin-polarised): from 17 s (36 atoms, 36 k-points) to 22 min (108 atoms, 72 k-points, cell with vacuum) on 16 vCPUs, summing to 59 min.", "r²SCAN single point with band energies, 4 runs (spin-polarised): from 19 s (36 atoms, 24 k-points, bands at 1 k-point) to 6.2 min (108 atoms, 12 k-points, bands at 14 k-points, cell with vacuum) on 16 vCPUs, summing to 12 min.", "HSE06 single point, 4 runs (spin-polarised): from 70 s (36 atoms, 24 k-points) to 16 min (72 atoms, 6 k-points, cell with vacuum) on 16 vCPUs, summing to 22 min.", "Together these used 34 vCPU-hours.", "These runs were for 4 cuts of its faces together."]}}